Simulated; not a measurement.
{"formula": "Hf2ZrNiCu2Ga3", "space_group": "Amm2", "property": "relaxed structure and formation energy", "method": {"name": "r²SCAN", "program": "dft", "known_error": "On alloys and other crystals with few anions or none in our tests, it missed measured formation enthalpies by 0.05 eV per atom and volumes by 1.5% on average. Its competing phases and elements may have used any of our builds. Put on one zero, their energies agreed within 0.13 meV per atom in nine of ten, but about one magnetic run in fifty ended in another state."}, "notes": ["A learned potential took the relaxation's first steps, and DFT finished it. No distortion of lower symmetry was looked for, except any that an order of spins or orbitals brings, so the crystal may be unstable against one.", "The values with spin–orbit coupling rest on a further run, with no atom moved. All the others leave it out.", "The hull is built from a list of measured and predicted phases of these elements, in the same method. Most of those were relaxed by a learned potential and then loosely by DFT, which in a few left the potential's cell as it was.", "In our tests the cohesive energies of 22 transition metals missed by 0.4 eV per atom on average, and a compound carries its elements' errors in proportion.", "The states at the Fermi level are averaged over about 0.1 eV.", "A label such as Ga1 counts that element's sites, in the structure's order.", "Our list of phases has no other structure of this formula, so none was compared."], "values": {"formation_energy_eV_per_atom": -0.541, "energy_above_hull_meV_per_atom": 11, "cohesive_energy_eV_per_atom": 4.92, "band_gap_eV": 0.0, "states_at_fermi_level_per_eV_per_atom": 0.34, "unenhanced_sommerfeld_coefficient_mJ_per_K2_per_mol_of_atoms": 0.8, "density_g_per_cm3": 9.92, "volume_Å3_per_atom": 15.68, "magnetic_order": "none", "formation_energy_with_spin_orbit_eV_per_atom": -0.541, "band_gap_with_spin_orbit_eV": 0.0, "states_at_fermi_level_with_spin_orbit_per_eV_per_atom": 0.34, "dimensions_of_bonding": 3, "is_polar": true, "nearest_neighbours_Å": {"Cu–Ga": 2.47, "Ni–Ga": 2.5, "Hf–Ni": 2.65, "Zr–Ni": 2.68}, "neighbours": {"Hf": "1 Ni at 2.65 Å, 4 Cu at 2.75 Å, 6 Ga (2 at 2.95, 2 at 3.02 and 2 at 3.03 Å), 2 Hf at 3.38 Å and 2 Zr at 3.38 and 3.40 Å", "Zr": "1 Ni at 2.68 Å, 4 Cu at 2.78 Å, 6 Ga (2 at 2.93 and 4 at 3.02 Å) and 4 Hf (2 at 3.38 and 2 at 3.40 Å)", "Ni": "6 Ga (2 at 2.50 and 4 at 2.53 Å), 2 Hf at 2.65 Å and 1 Zr at 2.68 Å", "Cu": "3 Ga (1 at 2.47, 1 at 2.48 and 1 at 2.49 Å), 4 Hf at 2.75 Å and 2 Zr at 2.78 Å", "Ga1": "2 Cu at 2.49 Å, 2 Ni at 2.50 Å, 2 Ga at 2.77 Å, 2 Zr at 2.93 Å and 4 Hf at 3.03 Å", "Ga2": "2 Cu at 2.47 and 2.48 Å, 2 Ni at 2.53 Å, 2 Ga at 2.77 and 2.78 Å, 4 Hf (2 at 2.95 and 2 at 3.02 Å) and 2 Zr at 3.02 Å"}, "shortest_distances_of_other_pairs_Å": {"Cu–Cu": 3.71, "Zr–Zr": 3.89, "Ni–Ni": 3.89}, "lowest_mixture_of_other_formulas": [{"formula": "HfZrCu2Ga2", "space_group": "P-6m2", "share_of_atoms": 0.667, "formation_energy_eV_per_atom": -0.491, "structure_is_from": "OQMD"}, {"formula": "HfNiGa", "space_group": "P-62m", "share_of_atoms": 0.333, "formation_energy_eV_per_atom": -0.672, "structure_is_from": "the Materials Project"}], "energy_above_that_mixture_meV_per_atom": 11}, "structure": {"cell": {"a": 3.894, "b": 11.246, "c": 6.446}, "sites": [["Hf", "4d", 0, 0.2051, 0], ["Zr", "2a", 0, 0, 0.3838], ["Ni", "2a", 0, 0, 0.7992], ["Cu", "4e", 0.5, 0.1682, 0.2943], ["Ga", "2b", 0.5, 0, 0.0432], ["Ga", "4e", 0.5, 0.1235, 0.671]], "relaxed_in": "r²SCAN", "before_relaxation": {"source": "a calculated one from the Open Quantum Materials Database", "space_group": "Amm2", "cell": {"a": 3.924, "b": 11.309, "c": 6.479}, "sites": [["Hf", "4d", 0, 0.2056, 0], ["Zr", "2a", 0, 0, 0.3823], ["Ni", "2a", 0, 0, 0.8003], ["Cu", "4e", 0.5, 0.1688, 0.2934], ["Ga", "2b", 0.5, 0, 0.0442], ["Ga", "4e", 0.5, 0.1234, 0.6699]]}}, "notes_on_the_results": {"notes": ["The formation energy is relative to hcp Hf, ω-Zr (lower in r²SCAN than its usual form), ferromagnetic fcc Ni, fcc Cu and α-Ga.", "No lower state came from starting with parallel spins."]}, "run_times": {"relaxation_and_ground_state": ["The learned potential PET-OMat, first guess at the structure, which DFT may not use (9 atoms): 12 s on 4 vCPUs (AMD EPYC).", "r²SCAN single point, 5 runs (9 atoms): from 14 s (224 k-points, light settings) to 35 s (648 k-points) on 4 vCPUs (AMD EPYC), summing to 2.1 min.", "r²SCAN relaxation, 2 runs (9 atoms): 14 s (288 k-points, 5 steps) and 18 s (648 k-points, 4 steps) on 16 vCPUs (AMD EPYC).", "r²SCAN single point with band energies (9 atoms, 324 k-points, bands at 266 k-points): 17 s on 16 vCPUs (AMD EPYC).", "r²SCAN single point with density of states (9 atoms, 150 k-points, 1,200-point k-mesh for the density of states): 15 s on 16 vCPUs (AMD EPYC).", "r²SCAN+SOC single point with density of states (9 atoms, 150 k-points, 1,200-point k-mesh for the density of states): 48 s on 16 vCPUs (AMD EPYC).", "Together these used 39 vCPU-minutes."]}}